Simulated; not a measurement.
{"formula": "Ca3Pt7Al2", "space_group": "R-3m", "property": "surface energy and work function", "of": {"face": "(1 0 -1 1)", "termination": "half a plane of Ca, with Pt at 0.36 Å beneath it as cut"}, "method": {"name": "r²SCAN on a slab", "program": "dft", "known_error": "In our r²SCAN tests, work functions were 0.2 eV too low on average and up to 0.7 (37 faces of 16 crystals), and five elements' mean surface energies within 21% of measurement; compounds' are untested."}, "notes": ["The surface stress is rough: in our test on one face of a metal, it went from 0.8 to 1.9 N/m with the mesh and the thickness.", "The cut leaves half of one plane on each side, and a face that ends in a whole plane can have very different values.", "The cut breaks 30.1 Ca–Pt (3.17 to 3.37 Å), 8.6 Pt–Pt (2.75 Å), 6.4 Ca–Al (3.19 Å), 6.4 Ca–Ca (3.45 to 3.47 Å) and 4.3 Pt–Al (2.50 Å) bonds per nm², for the two new faces together.", "The slab is bare and stoichiometric. A learned potential (PET-OMat) chose its cut and starting positions, from which r²SCAN relaxed it. A reconstruction may have been missed, and no other thickness was tried.", "The values leave out spin–orbit coupling."], "structure": {"cell": {"a": 5.528, "c": 24.8}, "sites": [["Ca", "3a", 0, 0, 0], ["Ca", "6c", 0, 0, 0.1401], ["Pt", "3b", 0, 0, 0.5], ["Pt", "18h", 0.166, 0.834, 0.2558], ["Al", "6c", 0, 0, 0.3338]], "relaxed_in": "r²SCAN", "starting_structure": "a guess, made by putting other elements into another crystal's structure, and relaxing or resizing it with learned potentials", "slab": {"atoms": 72, "thickness_A": 14.1, "surface_cell": {"a": 8.86, "b": 11.06, "gamma": 71.8}}}, "values": {"surface_energy_J_per_m2": 1.42, "work_function_eV": 3.33, "tensile_surface_stress_averaged_over_directions_N_per_m": 1.2, "outer_atoms_move_out_from_slab_middle_A": {"Ca": -0.21}}, "ground_state": {"method": "r²SCAN", "program": "dft", "energy_above_hull_meV_per_atom": 5, "magnetic_order": "none"}, "notes_on_the_results": {"notes": ["Another cut of this face gives 1.48 J/m², as the mean of its two sides."]}, "run_times": {"this_property": ["The learned potential PET-OMat, first guess at the structure, which DFT may not use (12 atoms): 7 s on 4 vCPUs (AMD EPYC).", "The learned potential PET-OMat, screening and relaxations of candidate slabs, 3 runs (at most 112 atoms): from 69 s (1 face) to 5.0 min (13 faces) on 16 vCPUs (AMD EPYC), summing to 7.5 min.", "r²SCAN relaxation in a fixed cell, 5 runs (cell with vacuum): from 34 s (24 atoms, 49 k-points, 6 steps) to 4.1 min (72 atoms, 20 k-points, 5 steps) on 16 vCPUs, summing to 10 min.", "r²SCAN single point, 10 runs: from 16 s (24 atoms, 100 k-points, cell with vacuum) to 5.2 min (24 atoms, 490 k-points) on 16 vCPUs, summing to 17 min.", "Together these used 9.4 vCPU-hours.", "These runs were for 5 cuts of its faces together."]}}